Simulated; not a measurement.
{"formula": "ZrV3C", "space_group": "Pnma", "property": "Bader charges", "method": {"name": "r²SCAN, with Bader's analysis of the density", "program": "our DFT code", "known_error": "In our tests on over 100 crystals, our DFT code's and VASP's mean charges of an element differed by 0.01 e in the median, and by about 0.3 e at most, in perchlorates, where our DFT code's match a calculation with all the electrons."}, "notes": ["Sites are numbered by element in the order of the structure's list, and are given only where an element's atoms differ by 0.05 e or more.", "A Bader charge is not an oxidation state: in a salt it's usually smaller, and in an alloy it also counts how the atoms share the space.", "Our own script averages the atoms' charges, and gives any maximum of the density on a bond between two like atoms of a non-metal or metalloid to those atoms.", "Electrons between the atoms, as in an electride, count as an atom's unless the density has a maximum there."], "structure": {"cell": {"a": 7.886, "b": 3.121, "c": 10.569}, "sites": [["Zr", "4c", 0.1763, 0.25, 0.018], ["V", "4c", 0.0475, 0.25, 0.4189], ["V", "4c", 0.3476, 0.25, 0.2771], ["V", "4c", 0.3981, 0.25, 0.7361], ["C", "4c", 0.1346, 0.25, 0.633]], "relaxed_in": "r²SCAN", "starting_structure": "a calculated one from the Alexandria database"}, "values": {"mean_charges_e": {"Zr": 1.11, "V": 0.28, "C": -1.93}, "charges_of_unlike_sites_e": {"V1": 0.44, "V2": 0.26, "V3": 0.13}, "mean_basin_volumes_Å3": {"Zr": 15.4, "V": 12.7, "C": 11.6}}, "ground_state": {"method": "r²SCAN", "program": "our DFT code", "energy_above_hull_meV_per_atom": 100, "magnetic_order": "none"}, "run_times": {"this_property": ["Our DFT code, r²SCAN single point with Bader charges (20 atoms, 360 k-points): 25 s on 16 vCPUs (AMD EPYC)."]}}